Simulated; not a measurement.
{"formula": "Ca3CuAu3", "space_group": "C2/m", "property": "Bader charges", "method": {"name": "r²SCAN, with Bader's analysis of the density", "program": "our DFT code", "known_error": "In our tests on over 100 crystals, our DFT code's and VASP's mean charges of an element differed by 0.01 e in the median, and by about 0.3 e at most, in perchlorates, where our DFT code's match a calculation with all the electrons."}, "notes": ["Sites are numbered by element in the order of the structure's list, and are given only where an element's atoms differ by 0.05 e or more.", "A Bader charge is not an oxidation state: in a salt it's usually smaller, and in an alloy it also counts how the atoms share the space.", "Our own script averages the atoms' charges, and gives any maximum of the density on a bond between two like atoms of a non-metal or metalloid to those atoms.", "Electrons between the atoms, as in an electride, count as an atom's unless the density has a maximum there.", "The values leave out spin–orbit coupling."], "values": {"mean_charges_e": {"Ca": 1.41, "Cu": -0.26, "Au": -1.32}, "charges_of_unlike_sites_e": {"Au1": -1.08, "Au2": -1.4, "Au3": -1.49}, "mean_basin_volumes_Å3": {"Ca": 14.6, "Cu": 18.3, "Au": 33.6}}, "structure": {"cell": {"a": 10.84, "b": 4.22, "c": 15.073, "beta": 109.09}, "sites": [["Ca", "4i", 0.0338, 0, 0.3907], ["Ca", "4i", 0.1035, 0, 0.9204], ["Ca", "4i", 0.2453, 0, 0.2365], ["Cu", "4i", 0.268, 0, 0.6084], ["Au", "4i", 0.3614, 0, 0.4549], ["Au", "4i", 0.383, 0, 0.9215], ["Au", "4i", 0.4682, 0, 0.7616]], "relaxed_in": "r²SCAN", "starting_structure": "a calculated one from the Alexandria database"}, "ground_state": {"method": "r²SCAN", "program": "our DFT code", "energy_above_hull_meV_per_atom": 41, "magnetic_order": "none"}, "run_times": {"this_property": ["Our DFT code, r²SCAN single point with Bader charges (14 atoms, 288 k-points): 24 s on 16 vCPUs (AMD EPYC)."]}}